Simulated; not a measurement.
{"formula": "Pb2SnSe3", "space_group": "Immm", "property": "band gap", "method": {"name": "HSE06, without phonons or spin–orbit coupling, but for the values that name the coupling", "program": "dft", "known_error": "In our tests on 27 semiconductors to which it gave under 1 eV, HSE06 missed the measured gap by 0.2 eV on average."}, "notes": ["The change that spin–orbit coupling makes to the gap is from HSE06 made self-consistent with it.", "The gap with the coupling is the one to compare with measurement.", "In our tests on 16 gaps under 4 eV, HSE06 with the coupling was 0.2 eV narrower than measured on average, and it can be 1 eV narrower in an ionic crystal.", "Coordinates of k are in the reciprocal axes of the conventional cell.", "The remaining notes are on the crystal's structure and ground state.", "The ground state's two gaps alone don't show whether spin–orbit coupling has inverted the bands."], "caution": "Some of these results are doubtful; see the notes after them.", "values": {"band_gap_eV": 0.24, "gap_type": "direct", "valence_top_at": "zone-boundary point k = (0.5, 0.5, 0)", "conduction_bottom_at": "zone-boundary point k = (0.5, 0.5, 0)", "least_direct_gap_eV": 0.24, "band_gap_with_spin_orbit_eV": 0.11, "least_direct_gap_with_spin_orbit_eV": 0.11}, "measured": ["Measured on SnPb2Se3 (alloy, Fm-3m): band gap 0.1 eV (film, doped, 2 K, infrared Landau-level magneto-spectroscopy)."], "structure": {"cell": {"a": 4.306, "b": 6.093, "c": 12.928}, "sites": [["Pb", "4i", 0, 0, 0.3323], ["Sn", "2a", 0, 0, 0], ["Se", "2d", 0.5, 0, 0.5], ["Se", "4j", 0.5, 0, 0.1617]], "relaxed_in": "r²SCAN+rVV10", "starting_structure": "a calculated one from the Alexandria database"}, "ground_state": {"method": "r²SCAN+rVV10", "program": "dft", "energy_above_hull_meV_per_atom": 19, "band_gap_eV": 0.09, "band_gap_with_spin_orbit_eV": 0.21, "magnetic_order": "none"}, "notes_on_the_results": {"notes": ["In so narrow a gap the coupling may have inverted the bands, which this calculation doesn't check."]}, "run_times": {"this_property": ["HSE06 single point with band energies, 6 runs (6 atoms): from 12 s (72 k-points, bands at 3 k-points) to 25 s (135 k-points, bands at 5 k-points) on 16 vCPUs, summing to 1.7 min.", "HSE06+SOC single point (6 atoms, 72 k-points): 81 s on 16 vCPUs (AMD EPYC).", "HSE06+SOC single point with band energies, 3 runs (6 atoms, 72 k-points, bands at 5 k-points): 2.4 to 3.8 min each on 16 vCPUs, summing to 9.2 min.", "Together these used 3.3 vCPU-hours."]}}